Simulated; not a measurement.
{"series": "Core levels after adsorption of AlMe2Cl on the metals, nitrides and oxides that meet in selective deposition", "what_changes": "the surface", "about": "These values are gathered from the members' own records, and the series may have further members that aren't given here. A pair of members is compared in the methods that have both. The methods disagree on it if two put it in opposite orders, each by more than any stated margin, and it's otherwise too close to tell if one is within that margin. Signs are counted likewise. A percentage is null where the mean size is within the margin. Agreement between methods doesn't show that they're right.", "quantities": [{"quantity": "Al 2p3/2 binding energy from the Fermi level, in eV", "methods_and_checks": ["Plane-wave PAW DFT in VASP 6.6.1, as the difference of total energies with and without a core hole, corrected on a surface for the hole's periodic images. Each functional takes the same structure, which r²SCAN+rVV10 in our DFT code relaxed, mostly from a learned potential's proposal. Each element's binding energies are tied to one measured line, so the functionals' agreement on their size shows little, and it's their changes between members that test them. The runs have a frozen core, and on our test molecules r²SCAN's 2p shifts of Al, Si, P and S were on average 6 to 7% larger than all-electron PySCF's, by up to 0.6 eV, and some metals' were off by as large a share or more. A small shift whose initial- and final-state parts nearly cancel can be off by a larger one. A member with unlike atoms of an element gives the sort that its note names. Unless the quantity names an element, that atom can be of another element from one member to the next, as the one that binds comes first. Outside metals each face has its own zero, its vacuum level, so a change of binding energy between faces includes that of their potentials, and spectra wouldn't show it as it stands. Members can differ in their site and coverage, and their own records have the known errors."], "members": [{"member": "bare Cu(111)", "note": "2p3/2 of Al in AlMe2Cl, bonded to 2 C and Cl, and to 3 Cu of the surface; its sort is unchecked against measurements", "r²SCAN": 72.56, "RPBE": 72.61, "PBEsol": 72.54}, {"member": "bare Co(0001)", "note": "2p3/2 of Al in AlMe2Cl, bonded to C and Cl, and to 3 Co of the surface; its own record has a doubt; its sort is unchecked against measurements", "r²SCAN": 73.16, "RPBE": 73.14, "PBEsol": 73.08}, {"member": "bare Ru(0001)", "note": "2p3/2 of Al in AlMe2Cl, bonded to 2 C and Cl, and to 3 Ru of the surface; its sort is unchecked against measurements", "r²SCAN": 72.9, "RPBE": 72.88, "PBEsol": 72.81}, {"member": "Ru(0001), with a quarter layer of O in hcp hollows (2×2)", "note": "2p3/2 of Al in AlMe2Cl, bonded to 2 C and Cl, and to O of the surface; its sort is unchecked against measurements", "r²SCAN": 72.87, "RPBE": 72.92, "PBEsol": 72.76}, {"member": "bare Mo(110)", "note": "2p3/2 of Al in AlMe2Cl, bonded to 2 C and Cl, and to 3 Mo of the surface; its sort is unchecked against measurements", "r²SCAN": 72.8, "RPBE": 72.81, "PBEsol": 72.75}, {"member": "Mo(110), with half a layer of O in threefold hollows (2×1)", "note": "2p3/2 of Al in AlMe2Cl, bonded to 2 C and Cl, and to O of the surface; its sort is unchecked against measurements", "r²SCAN": 73.42, "RPBE": 73.45, "PBEsol": 73.31}, {"member": "bare TiN(100)", "note": "2p3/2 of Al in AlMe2Cl, bonded to 2 C and Cl, and to N of the surface; its sort is unchecked against measurements", "r²SCAN": 74.09, "RPBE": 73.97, "PBEsol": 73.83}, {"member": "TiN(111), with a full layer of O in the places of the next N, and H on one O in three", "note": "2p3/2 of Al in AlMe2Cl, bonded to 2 C and Cl, and to O of the surface; its sort is unchecked against measurements", "r²SCAN": 73.6, "RPBE": 73.55, "PBEsol": 73.43}], "agreement": {"margin": 0.1, "all methods": {"on_each_member's_sign": {"agree": 8, "disagree": 0}, "on_each_pair's_order": {"agree": 24, "disagree": 0, "too_close_to_tell": 4}}, "RPBE against r²SCAN": {"on_each_member's_sign": {"agree": 8, "disagree": 0}, "on_each_pair's_order": {"agree": 24, "disagree": 0, "too_close_to_tell": 4}, "mean_difference": -0.00875, "mean_absolute_difference_as_percent_of_the_mean_size": 0.1, "mean_absolute_difference_in_changes_between_members_as_percent_of_their_mean_size": 11.3}, "PBEsol against r²SCAN": {"on_each_member's_sign": {"agree": 8, "disagree": 0}, "on_each_pair's_order": {"agree": 25, "disagree": 0, "too_close_to_tell": 3}, "mean_difference": -0.111, "mean_absolute_difference_as_percent_of_the_mean_size": 0.2, "mean_absolute_difference_in_changes_between_members_as_percent_of_their_mean_size": 14.4}}}, {"quantity": "shift from free AlMe2Cl's Al bonded to 2 C and Cl, in eV", "methods_and_checks": ["Plane-wave PAW DFT in VASP 6.6.1, as the difference of total energies with and without a core hole, corrected on a surface for the hole's periodic images. Each functional takes the same structure, which r²SCAN+rVV10 in our DFT code relaxed, mostly from a learned potential's proposal. Each element's binding energies are tied to one measured line, so the functionals' agreement on their size shows little, and it's their changes between members that test them. The runs have a frozen core, and on our test molecules r²SCAN's 2p shifts of Al, Si, P and S were on average 6 to 7% larger than all-electron PySCF's, by up to 0.6 eV, and some metals' were off by as large a share or more. A small shift whose initial- and final-state parts nearly cancel can be off by a larger one. A member with unlike atoms of an element gives the sort that its note names. Unless the quantity names an element, that atom can be of another element from one member to the next, as the one that binds comes first. Outside metals each face has its own zero, its vacuum level, so a change of binding energy between faces includes that of their potentials, and spectra wouldn't show it as it stands. Members can differ in their site and coverage, and their own records have the known errors."], "members": [{"member": "bare Cu(111)", "note": "2p3/2 of Al in AlMe2Cl, bonded to 2 C and Cl, and to 3 Cu of the surface; counted from free AlMe2Cl's Al bonded to 2 C and Cl; its sort is unchecked against measurements", "r²SCAN": -3.04, "RPBE": -3.12, "PBEsol": -2.9}, {"member": "bare Co(0001)", "note": "2p3/2 of Al in AlMe2Cl, bonded to C and Cl, and to 3 Co of the surface; counted from free AlMe2Cl's Al bonded to 2 C and Cl; its own record has a doubt; its sort is unchecked against measurements", "r²SCAN": -2.28, "RPBE": -2.41, "PBEsol": -2.18}, {"member": "bare Ru(0001)", "note": "2p3/2 of Al in AlMe2Cl, bonded to 2 C and Cl, and to 3 Ru of the surface; counted from free AlMe2Cl's Al bonded to 2 C and Cl; its sort is unchecked against measurements", "r²SCAN": -2.51, "RPBE": -2.59, "PBEsol": -2.39}, {"member": "Ru(0001), with a quarter layer of O in hcp hollows (2×2)", "note": "2p3/2 of Al in AlMe2Cl, bonded to 2 C and Cl, and to O of the surface; counted from free AlMe2Cl's Al bonded to 2 C and Cl; its sort is unchecked against measurements", "r²SCAN": -2.37, "RPBE": -2.4, "PBEsol": -2.3}, {"member": "bare Mo(110)", "note": "2p3/2 of Al in AlMe2Cl, bonded to 2 C and Cl, and to 3 Mo of the surface; counted from free AlMe2Cl's Al bonded to 2 C and Cl; its sort is unchecked against measurements", "r²SCAN": -3.02, "RPBE": -3.08, "PBEsol": -2.88}, {"member": "Mo(110), with half a layer of O in threefold hollows (2×1)", "note": "2p3/2 of Al in AlMe2Cl, bonded to 2 C and Cl, and to O of the surface; counted from free AlMe2Cl's Al bonded to 2 C and Cl; its sort is unchecked against measurements", "r²SCAN": -1.94, "RPBE": -1.98, "PBEsol": -1.9}, {"member": "bare TiN(100)", "note": "2p3/2 of Al in AlMe2Cl, bonded to 2 C and Cl, and to N of the surface; counted from free AlMe2Cl's Al bonded to 2 C and Cl; its sort is unchecked against measurements", "r²SCAN": -3.66, "RPBE": -3.74, "PBEsol": -3.63}, {"member": "TiN(111), with a full layer of O in the places of the next N, and H on one O in three", "note": "2p3/2 of Al in AlMe2Cl, bonded to 2 C and Cl, and to O of the surface; counted from free AlMe2Cl's Al bonded to 2 C and Cl; its sort is unchecked against measurements", "r²SCAN": -3.37, "RPBE": -3.44, "PBEsol": -3.38}, {"member": "β-Si₃N₄(0001) with 6.0 NH₂ and 6.0 NH per nm²", "note": "2p3/2 of Al in AlMe2Cl, bonded to 2 C and Cl, and to N of the surface; counted from free AlMe2Cl's Al bonded to 2 C and Cl; its sort is unchecked against measurements", "r²SCAN": -3.42, "HSE06": -3.47, "PBEsol": -3.46}, {"member": "hydroxylated α-Al₂O₃(0001), with 15.3 bridging OH per nm²", "note": "2p3/2 of Al in AlMe2Cl, bonded to 2 C and Cl, and to O of the surface; counted from free AlMe2Cl's Al bonded to 2 C and Cl; its sort is unchecked against measurements", "r²SCAN": -2.91, "HSE06": -2.96, "PBEsol": -2.94}, {"member": "hydroxylated monoclinic HfO₂(-111), with 2.3 terminal OH and 2.3 bridging OH per nm²", "note": "2p3/2 of Al in AlMe2Cl, bonded to 2 C and Cl, and to O of the surface; counted from free AlMe2Cl's Al bonded to 2 C and Cl; its sort is unchecked against measurements", "r²SCAN": -2.31, "HSE06": -2.34, "PBEsol": -2.37}, {"member": "amorphous SiO₂ with 4.1 OH per nm²", "note": "2p3/2 of Al in AlMe2Cl, bonded to 2 C and Cl, and to O of the surface; counted from free AlMe2Cl's Al bonded to 2 C and Cl; its sort is unchecked against measurements", "r²SCAN": -1.6, "HSE06": -1.62, "PBEsol": -1.65}, {"member": "α-cristobalite SiO₂(101) with 4.9 single silanols per nm²", "note": "2p3/2 of Al in AlMe2Cl, bonded to 2 C and Cl, and to O of the surface; counted from free AlMe2Cl's Al bonded to 2 C and Cl; its sort is unchecked against measurements", "r²SCAN": -1.21, "HSE06": -1.24, "PBEsol": -1.25}, {"member": "amorphous SiO₂ with 4.1 Si–CH₃ per nm²", "note": "2p3/2 of Al in AlMe2Cl, bonded to 2 C and Cl, and to O of the surface; counted from free AlMe2Cl's Al bonded to 2 C and Cl; its sort is unchecked against measurements", "r²SCAN": -2.21, "HSE06": -2.24, "PBEsol": -2.27}, {"member": "α-cristobalite SiO₂(101) with 2.4 OSiMe₃ and 2.4 OH per nm²", "note": "2p3/2 of Al in AlMe2Cl, bonded to 2 C and Cl, and to O of the surface; counted from free AlMe2Cl's Al bonded to 2 C and Cl; its sort is unchecked against measurements", "r²SCAN": -2.08, "HSE06": -2.13, "PBEsol": -2.16}], "agreement": {"margin": 0.1, "all methods": {"on_each_member's_sign": {"agree": 15, "disagree": 0}, "on_each_pair's_order": {"agree": 92, "disagree": 0, "too_close_to_tell": 13}}, "PBEsol against r²SCAN": {"on_each_member's_sign": {"agree": 15, "disagree": 0}, "on_each_pair's_order": {"agree": 92, "disagree": 0, "too_close_to_tell": 13}, "mean_difference": 0.018, "mean_absolute_difference_as_percent_of_the_mean_size": 2.7, "mean_absolute_difference_in_changes_between_members_as_percent_of_their_mean_size": 11.2}, "RPBE against r²SCAN": {"on_each_member's_sign": {"agree": 8, "disagree": 0}, "on_each_pair's_order": {"agree": 26, "disagree": 0, "too_close_to_tell": 2}, "mean_difference": -0.0713, "mean_absolute_difference_as_percent_of_the_mean_size": 2.6, "mean_absolute_difference_in_changes_between_members_as_percent_of_their_mean_size": 4.8}, "HSE06 against r²SCAN": {"on_each_member's_sign": {"agree": 7, "disagree": 0}, "on_each_pair's_order": {"agree": 20, "disagree": 0, "too_close_to_tell": 1}, "mean_difference": -0.0371, "mean_absolute_difference_as_percent_of_the_mean_size": 1.7, "mean_absolute_difference_in_changes_between_members_as_percent_of_their_mean_size": 1.6}}}, {"quantity": "Cl 2p3/2 binding energy from the Fermi level, in eV", "methods_and_checks": ["Plane-wave PAW DFT in VASP 6.6.1, as the difference of total energies with and without a core hole, corrected on a surface for the hole's periodic images. Each functional takes the same structure, which r²SCAN+rVV10 in our DFT code relaxed, mostly from a learned potential's proposal. Each element's binding energies are tied to one measured line, so the functionals' agreement on their size shows little, and it's their changes between members that test them. The runs have a frozen core, and on our test molecules r²SCAN's 2p shifts of Al, Si, P and S were on average 6 to 7% larger than all-electron PySCF's, by up to 0.6 eV, and some metals' were off by as large a share or more. A small shift whose initial- and final-state parts nearly cancel can be off by a larger one. A member with unlike atoms of an element gives the sort that its note names. Unless the quantity names an element, that atom can be of another element from one member to the next, as the one that binds comes first. Outside metals each face has its own zero, its vacuum level, so a change of binding energy between faces includes that of their potentials, and spectra wouldn't show it as it stands. Members can differ in their site and coverage, and their own records have the known errors."], "members": [{"member": "bare Cu(111)", "note": "2p3/2 of Cl in AlMe2Cl, bonded to Al, and to Cu of the surface; its sort is unchecked against measurements", "r²SCAN": 198.48, "RPBE": 198.51, "PBEsol": 198.49}, {"member": "bare Co(0001)", "note": "2p3/2 of Cl in AlMe2Cl, bonded to Al, and to 2 Co of the surface; its own record has a doubt; its sort is unchecked against measurements", "r²SCAN": 198.84, "RPBE": 198.8, "PBEsol": 198.79}, {"member": "bare Ru(0001)", "note": "2p3/2 of Cl in AlMe2Cl, bonded to Al, and to Ru of the surface; its sort is unchecked against measurements", "r²SCAN": 198.98, "RPBE": 198.97, "PBEsol": 198.96}, {"member": "Ru(0001), with a quarter layer of O in hcp hollows (2×2)", "note": "2p3/2 of Cl in AlMe2Cl, bonded to Al, and to Ru of the surface; its sort is unchecked against measurements", "r²SCAN": 198.41, "RPBE": 198.47, "PBEsol": 198.45}, {"member": "bare Mo(110)", "note": "2p3/2 of Cl in AlMe2Cl, bonded to Al, and to Mo of the surface; its sort is unchecked against measurements", "r²SCAN": 199.02, "RPBE": 199.02, "PBEsol": 199.02}, {"member": "Mo(110), with half a layer of O in threefold hollows (2×1)", "note": "2p3/2 of Cl in AlMe2Cl, bonded to Al, and to 2 Mo of the surface; its sort is unchecked against measurements", "r²SCAN": 199.17, "RPBE": 199.19, "PBEsol": 199.2}, {"member": "bare TiN(100)", "note": "2p3/2 of Cl in AlMe2Cl, bonded to Al, and to Ti of the surface; its own record has a doubt; its sort is unchecked against measurements. With a hole in every cell the work function is under 2 eV, so the species probably draws too many electrons.", "r²SCAN": 200.03, "RPBE": 199.94, "PBEsol": 199.88}, {"member": "TiN(111), with a full layer of O in the places of the next N, and H on one O in three", "note": "2p3/2 of Cl in AlMe2Cl, bonded to Al; its own record has a doubt; its sort is unchecked against measurements. With a hole in every cell the work function is under 2 eV, so the species probably draws too many electrons.", "r²SCAN": 199.11, "RPBE": 199.1, "PBEsol": 199.08}], "agreement": {"margin": 0.1, "all methods": {"on_each_member's_sign": {"agree": 8, "disagree": 0}, "on_each_pair's_order": {"agree": 24, "disagree": 0, "too_close_to_tell": 4}}, "RPBE against r²SCAN": {"on_each_member's_sign": {"agree": 8, "disagree": 0}, "on_each_pair's_order": {"agree": 24, "disagree": 0, "too_close_to_tell": 4}, "mean_difference": -0.005, "mean_absolute_difference_as_percent_of_the_mean_size": 0.0, "mean_absolute_difference_in_changes_between_members_as_percent_of_their_mean_size": 9.6}, "PBEsol against r²SCAN": {"on_each_member's_sign": {"agree": 8, "disagree": 0}, "on_each_pair's_order": {"agree": 24, "disagree": 0, "too_close_to_tell": 4}, "mean_difference": -0.0212, "mean_absolute_difference_as_percent_of_the_mean_size": 0.0, "mean_absolute_difference_in_changes_between_members_as_percent_of_their_mean_size": 12.0}}}, {"quantity": "shift from free AlMe2Cl's Cl bonded to Al, in eV", "methods_and_checks": ["Plane-wave PAW DFT in VASP 6.6.1, as the difference of total energies with and without a core hole, corrected on a surface for the hole's periodic images. Each functional takes the same structure, which r²SCAN+rVV10 in our DFT code relaxed, mostly from a learned potential's proposal. Each element's binding energies are tied to one measured line, so the functionals' agreement on their size shows little, and it's their changes between members that test them. The runs have a frozen core, and on our test molecules r²SCAN's 2p shifts of Al, Si, P and S were on average 6 to 7% larger than all-electron PySCF's, by up to 0.6 eV, and some metals' were off by as large a share or more. A small shift whose initial- and final-state parts nearly cancel can be off by a larger one. A member with unlike atoms of an element gives the sort that its note names. Unless the quantity names an element, that atom can be of another element from one member to the next, as the one that binds comes first. Outside metals each face has its own zero, its vacuum level, so a change of binding energy between faces includes that of their potentials, and spectra wouldn't show it as it stands. Members can differ in their site and coverage, and their own records have the known errors."], "members": [{"member": "bare Cu(111)", "note": "2p3/2 of Cl in AlMe2Cl, bonded to Al, and to Cu of the surface; counted from free AlMe2Cl's Cl bonded to Al; its sort is unchecked against measurements", "r²SCAN": -2.03, "RPBE": -2.17, "PBEsol": -1.96}, {"member": "bare Co(0001)", "note": "2p3/2 of Cl in AlMe2Cl, bonded to Al, and to 2 Co of the surface; counted from free AlMe2Cl's Cl bonded to Al; its own record has a doubt; its sort is unchecked against measurements", "r²SCAN": -1.5, "RPBE": -1.71, "PBEsol": -1.47}, {"member": "bare Ru(0001)", "note": "2p3/2 of Cl in AlMe2Cl, bonded to Al, and to Ru of the surface; counted from free AlMe2Cl's Cl bonded to Al; its sort is unchecked against measurements", "r²SCAN": -1.32, "RPBE": -1.45, "PBEsol": -1.23}, {"member": "Ru(0001), with a quarter layer of O in hcp hollows (2×2)", "note": "2p3/2 of Cl in AlMe2Cl, bonded to Al, and to Ru of the surface; counted from free AlMe2Cl's Cl bonded to Al; its sort is unchecked against measurements", "r²SCAN": -1.73, "RPBE": -1.8, "PBEsol": -1.62}, {"member": "bare Mo(110)", "note": "2p3/2 of Cl in AlMe2Cl, bonded to Al, and to Mo of the surface; counted from free AlMe2Cl's Cl bonded to Al; its sort is unchecked against measurements", "r²SCAN": -1.7, "RPBE": -1.82, "PBEsol": -1.61}, {"member": "Mo(110), with half a layer of O in threefold hollows (2×1)", "note": "2p3/2 of Cl in AlMe2Cl, bonded to Al, and to 2 Mo of the surface; counted from free AlMe2Cl's Cl bonded to Al; its sort is unchecked against measurements", "r²SCAN": -1.08, "RPBE": -1.2, "PBEsol": -1.01}, {"member": "bare TiN(100)", "note": "2p3/2 of Cl in AlMe2Cl, bonded to Al, and to Ti of the surface; counted from free AlMe2Cl's Cl bonded to Al; its own record has a doubt; its sort is unchecked against measurements. With a hole in every cell the work function is under 2 eV, so the species probably draws too many electrons.", "r²SCAN": -2.61, "RPBE": -2.72, "PBEsol": -2.59}, {"member": "TiN(111), with a full layer of O in the places of the next N, and H on one O in three", "note": "2p3/2 of Cl in AlMe2Cl, bonded to Al; counted from free AlMe2Cl's Cl bonded to Al; its own record has a doubt; its sort is unchecked against measurements. With a hole in every cell the work function is under 2 eV, so the species probably draws too many electrons.", "r²SCAN": -2.76, "RPBE": -2.84, "PBEsol": -2.73}, {"member": "β-Si₃N₄(0001) with 6.0 NH₂ and 6.0 NH per nm²", "note": "2p3/2 of Cl in AlMe2Cl, bonded to Al; counted from free AlMe2Cl's Cl bonded to Al; its sort is unchecked against measurements", "r²SCAN": -2.75, "HSE06": -2.77, "PBEsol": -2.75}, {"member": "hydroxylated α-Al₂O₃(0001), with 15.3 bridging OH per nm²", "note": "2p3/2 of Cl in AlMe2Cl, bonded to Al; counted from free AlMe2Cl's Cl bonded to Al; its sort is unchecked against measurements", "r²SCAN": -2.6, "HSE06": -2.64, "PBEsol": -2.57}, {"member": "hydroxylated monoclinic HfO₂(-111), with 2.3 terminal OH and 2.3 bridging OH per nm²", "note": "2p3/2 of Cl in AlMe2Cl, bonded to Al, and to Hf of the surface; counted from free AlMe2Cl's Cl bonded to Al; its sort is unchecked against measurements", "r²SCAN": -1.59, "HSE06": -1.59, "PBEsol": -1.63}, {"member": "amorphous SiO₂ with 4.1 OH per nm²", "note": "2p3/2 of Cl in AlMe2Cl, bonded to Al; counted from free AlMe2Cl's Cl bonded to Al; its sort is unchecked against measurements", "r²SCAN": -1.06, "HSE06": -1.07, "PBEsol": -1.07}, {"member": "α-cristobalite SiO₂(101) with 4.9 single silanols per nm²", "note": "2p3/2 of Cl in AlMe2Cl, bonded to Al; counted from free AlMe2Cl's Cl bonded to Al; its sort is unchecked against measurements", "r²SCAN": -0.72, "HSE06": -0.73, "PBEsol": -0.71}, {"member": "amorphous SiO₂ with 4.1 Si–CH₃ per nm²", "note": "2p3/2 of Cl in AlMe2Cl, bonded to Al; counted from free AlMe2Cl's Cl bonded to Al; its sort is unchecked against measurements", "r²SCAN": -2.09, "HSE06": -2.09, "PBEsol": -2.1}, {"member": "α-cristobalite SiO₂(101) with 2.4 OSiMe₃ and 2.4 OH per nm²", "note": "2p3/2 of Cl in AlMe2Cl, bonded to Al; counted from free AlMe2Cl's Cl bonded to Al; its sort is unchecked against measurements", "r²SCAN": -2.1, "HSE06": -2.14, "PBEsol": -2.14}], "agreement": {"margin": 0.1, "all methods": {"on_each_member's_sign": {"agree": 15, "disagree": 0}, "on_each_pair's_order": {"agree": 94, "disagree": 0, "too_close_to_tell": 11}}, "PBEsol against r²SCAN": {"on_each_member's_sign": {"agree": 15, "disagree": 0}, "on_each_pair's_order": {"agree": 95, "disagree": 0, "too_close_to_tell": 10}, "mean_difference": 0.03, "mean_absolute_difference_as_percent_of_the_mean_size": 2.4, "mean_absolute_difference_in_changes_between_members_as_percent_of_their_mean_size": 7.2}, "RPBE against r²SCAN": {"on_each_member's_sign": {"agree": 8, "disagree": 0}, "on_each_pair's_order": {"agree": 26, "disagree": 0, "too_close_to_tell": 2}, "mean_difference": -0.123, "mean_absolute_difference_as_percent_of_the_mean_size": 6.7, "mean_absolute_difference_in_changes_between_members_as_percent_of_their_mean_size": 6.8}, "HSE06 against r²SCAN": {"on_each_member's_sign": {"agree": 7, "disagree": 0}, "on_each_pair's_order": {"agree": 20, "disagree": 0, "too_close_to_tell": 1}, "mean_difference": -0.0171, "mean_absolute_difference_as_percent_of_the_mean_size": 0.9, "mean_absolute_difference_in_changes_between_members_as_percent_of_their_mean_size": 2.2}}}, {"quantity": "C 1s binding energy from the Fermi level, in eV", "methods_and_checks": ["Plane-wave PAW DFT in VASP 6.6.1, as the difference of total energies with and without a core hole, corrected on a surface for the hole's periodic images. Each functional takes the same structure, which r²SCAN+rVV10 in our DFT code relaxed, mostly from a learned potential's proposal. Each element's binding energies are tied to one measured line, so the functionals' agreement on their size shows little, and it's their changes between members that test them. The runs have a frozen core, and on our test molecules r²SCAN's 2p shifts of Al, Si, P and S were on average 6 to 7% larger than all-electron PySCF's, by up to 0.6 eV, and some metals' were off by as large a share or more. A small shift whose initial- and final-state parts nearly cancel can be off by a larger one. A member with unlike atoms of an element gives the sort that its note names. Unless the quantity names an element, that atom can be of another element from one member to the next, as the one that binds comes first. Outside metals each face has its own zero, its vacuum level, so a change of binding energy between faces includes that of their potentials, and spectra wouldn't show it as it stands. Members can differ in their site and coverage, and their own records have the known errors."], "members": [{"member": "bare Cu(111)", "note": "1s of C in AlMe2Cl, bonded to 3 H and Al; its sort is unchecked against measurements", "r²SCAN": 282.78, "RPBE": 282.88, "PBEsol": 282.85}, {"member": "bare Co(0001)", "note": "1s of C in AlMe2Cl, bonded to 3 H, and to 2 Co of the surface; its own record has a doubt; its sort is unchecked against measurements", "r²SCAN": 283.97, "RPBE": 284.05, "PBEsol": 284.09}, {"member": "bare Ru(0001)", "note": "1s of C in AlMe2Cl, bonded to 3 H and Al, and to Ru of the surface; its sort is unchecked against measurements", "r²SCAN": 283.4, "RPBE": 283.44, "PBEsol": 283.46}, {"member": "Ru(0001), with a quarter layer of O in hcp hollows (2×2)", "note": "1s of C in AlMe2Cl, bonded to 3 H and Al; its sort is unchecked against measurements", "r²SCAN": 282.78, "RPBE": 282.92, "PBEsol": 282.83}, {"member": "bare Mo(110)", "note": "1s of C in AlMe2Cl, bonded to 3 H and Al; its sort is unchecked against measurements", "r²SCAN": 283.47, "RPBE": 283.52, "PBEsol": 283.55}, {"member": "Mo(110), with half a layer of O in threefold hollows (2×1)", "note": "1s of C in AlMe2Cl, bonded to 3 H and Al; its sort is unchecked against measurements", "r²SCAN": 283.29, "RPBE": 283.44, "PBEsol": 283.38}, {"member": "bare TiN(100)", "note": "1s of C in AlMe2Cl, bonded to 3 H and Al, and to Ti of the surface; its sort is unchecked against measurements", "r²SCAN": 284.48, "RPBE": 284.44, "PBEsol": 284.41}, {"member": "TiN(111), with a full layer of O in the places of the next N, and H on one O in three", "note": "1s of C in AlMe2Cl, bonded to 3 H and Al; its own record has a doubt; its sort is unchecked against measurements. With a hole in every cell the work function is under 2 eV, so the species probably draws too many electrons.", "r²SCAN": 283.76, "RPBE": 283.83, "PBEsol": 283.81}], "agreement": {"margin": 0.1, "all methods": {"on_each_member's_sign": {"agree": 8, "disagree": 0}, "on_each_pair's_order": {"agree": 24, "disagree": 0, "too_close_to_tell": 4}}, "RPBE against r²SCAN": {"on_each_member's_sign": {"agree": 8, "disagree": 0}, "on_each_pair's_order": {"agree": 24, "disagree": 0, "too_close_to_tell": 4}, "mean_difference": 0.0737, "mean_absolute_difference_as_percent_of_the_mean_size": 0.0, "mean_absolute_difference_in_changes_between_members_as_percent_of_their_mean_size": 10.3}, "PBEsol against r²SCAN": {"on_each_member's_sign": {"agree": 8, "disagree": 0}, "on_each_pair's_order": {"agree": 25, "disagree": 0, "too_close_to_tell": 3}, "mean_difference": 0.0562, "mean_absolute_difference_as_percent_of_the_mean_size": 0.0, "mean_absolute_difference_in_changes_between_members_as_percent_of_their_mean_size": 8.4}}}, {"quantity": "shift from free AlMe2Cl's C bonded to 3 H and Al, in eV", "methods_and_checks": ["Plane-wave PAW DFT in VASP 6.6.1, as the difference of total energies with and without a core hole, corrected on a surface for the hole's periodic images. Each functional takes the same structure, which r²SCAN+rVV10 in our DFT code relaxed, mostly from a learned potential's proposal. Each element's binding energies are tied to one measured line, so the functionals' agreement on their size shows little, and it's their changes between members that test them. The runs have a frozen core, and on our test molecules r²SCAN's 2p shifts of Al, Si, P and S were on average 6 to 7% larger than all-electron PySCF's, by up to 0.6 eV, and some metals' were off by as large a share or more. A small shift whose initial- and final-state parts nearly cancel can be off by a larger one. A member with unlike atoms of an element gives the sort that its note names. Unless the quantity names an element, that atom can be of another element from one member to the next, as the one that binds comes first. Outside metals each face has its own zero, its vacuum level, so a change of binding energy between faces includes that of their potentials, and spectra wouldn't show it as it stands. Members can differ in their site and coverage, and their own records have the known errors."], "members": [{"member": "bare Cu(111)", "note": "1s of C in AlMe2Cl, bonded to 3 H and Al; counted from free AlMe2Cl's C bonded to 3 H and Al; its sort is unchecked against measurements", "r²SCAN": -2.27, "RPBE": -2.39, "PBEsol": -2.22}, {"member": "bare Co(0001)", "note": "1s of C in AlMe2Cl, bonded to 3 H, and to 2 Co of the surface; counted from free AlMe2Cl's C bonded to 3 H and Al; its own record has a doubt; its sort is unchecked against measurements", "r²SCAN": -0.92, "RPBE": -1.05, "PBEsol": -0.8}, {"member": "bare Ru(0001)", "note": "1s of C in AlMe2Cl, bonded to 3 H and Al, and to Ru of the surface; counted from free AlMe2Cl's C bonded to 3 H and Al; its sort is unchecked against measurements", "r²SCAN": -1.46, "RPBE": -1.57, "PBEsol": -1.36}, {"member": "Ru(0001), with a quarter layer of O in hcp hollows (2×2)", "note": "1s of C in AlMe2Cl, bonded to 3 H and Al; counted from free AlMe2Cl's C bonded to 3 H and Al; its sort is unchecked against measurements", "r²SCAN": -1.91, "RPBE": -1.94, "PBEsol": -1.86}, {"member": "bare Mo(110)", "note": "1s of C in AlMe2Cl, bonded to 3 H and Al; counted from free AlMe2Cl's C bonded to 3 H and Al; its sort is unchecked against measurements", "r²SCAN": -1.8, "RPBE": -1.92, "PBEsol": -1.71}, {"member": "Mo(110), with half a layer of O in threefold hollows (2×1)", "note": "1s of C in AlMe2Cl, bonded to 3 H and Al; counted from free AlMe2Cl's C bonded to 3 H and Al; its sort is unchecked against measurements", "r²SCAN": -1.52, "RPBE": -1.54, "PBEsol": -1.46}, {"member": "bare TiN(100)", "note": "1s of C in AlMe2Cl, bonded to 3 H and Al, and to Ti of the surface; counted from free AlMe2Cl's C bonded to 3 H and Al; its sort is unchecked against measurements", "r²SCAN": -2.71, "RPBE": -2.82, "PBEsol": -2.68}, {"member": "TiN(111), with a full layer of O in the places of the next N, and H on one O in three", "note": "1s of C in AlMe2Cl, bonded to 3 H and Al; counted from free AlMe2Cl's C bonded to 3 H and Al; its own record has a doubt; its sort is unchecked against measurements. With a hole in every cell the work function is under 2 eV, so the species probably draws too many electrons.", "r²SCAN": -2.67, "RPBE": -2.71, "PBEsol": -2.63}, {"member": "β-Si₃N₄(0001) with 6.0 NH₂ and 6.0 NH per nm²", "note": "1s of C in AlMe2Cl, bonded to 3 H and Al; counted from free AlMe2Cl's C bonded to 3 H and Al; its sort is unchecked against measurements", "r²SCAN": -2.72, "HSE06": -2.73, "PBEsol": -2.73}, {"member": "hydroxylated α-Al₂O₃(0001), with 15.3 bridging OH per nm²", "note": "1s of C in AlMe2Cl, bonded to 3 H and Al; counted from free AlMe2Cl's C bonded to 3 H and Al; its sort is unchecked against measurements", "r²SCAN": -2.53, "HSE06": -2.56, "PBEsol": -2.51}, {"member": "hydroxylated monoclinic HfO₂(-111), with 2.3 terminal OH and 2.3 bridging OH per nm²", "note": "1s of C in AlMe2Cl, bonded to 3 H and Al; the mean of 1 at -1.80 and 1 at -1.58 in r²SCAN; counted from free AlMe2Cl's C bonded to 3 H and Al; its sort is unchecked against measurements", "r²SCAN": -1.69, "HSE06": -1.67, "PBEsol": -1.72}, {"member": "amorphous SiO₂ with 4.1 OH per nm²", "note": "1s of C in AlMe2Cl, bonded to 3 H and Al; counted from free AlMe2Cl's C bonded to 3 H and Al; its sort is unchecked against measurements", "r²SCAN": -1.4, "HSE06": -1.4, "PBEsol": -1.4}, {"member": "α-cristobalite SiO₂(101) with 4.9 single silanols per nm²", "note": "1s of C in AlMe2Cl, bonded to 3 H and Al; the mean of 1 at -1.14 and 1 at -0.91 in r²SCAN; counted from free AlMe2Cl's C bonded to 3 H and Al; its sort is unchecked against measurements", "r²SCAN": -1.02, "HSE06": -1.03, "PBEsol": -1.03}, {"member": "amorphous SiO₂ with 4.1 Si–CH₃ per nm²", "note": "1s of C in AlMe2Cl, bonded to 3 H and Al; counted from free AlMe2Cl's C bonded to 3 H and Al; its sort is unchecked against measurements", "r²SCAN": -2.08, "HSE06": -2.08, "PBEsol": -2.09}, {"member": "α-cristobalite SiO₂(101) with 2.4 OSiMe₃ and 2.4 OH per nm²", "note": "1s of C in AlMe2Cl, bonded to 3 H and Al; counted from free AlMe2Cl's C bonded to 3 H and Al; its sort is unchecked against measurements", "r²SCAN": -1.87, "HSE06": -1.89, "PBEsol": -1.9}], "agreement": {"margin": 0.1, "all methods": {"on_each_member's_sign": {"agree": 15, "disagree": 0}, "on_each_pair's_order": {"agree": 94, "disagree": 0, "too_close_to_tell": 11}}, "PBEsol against r²SCAN": {"on_each_member's_sign": {"agree": 15, "disagree": 0}, "on_each_pair's_order": {"agree": 95, "disagree": 0, "too_close_to_tell": 10}, "mean_difference": 0.0313, "mean_absolute_difference_as_percent_of_the_mean_size": 2.3, "mean_absolute_difference_in_changes_between_members_as_percent_of_their_mean_size": 8.0}, "RPBE against r²SCAN": {"on_each_member's_sign": {"agree": 8, "disagree": 0}, "on_each_pair's_order": {"agree": 25, "disagree": 0, "too_close_to_tell": 3}, "mean_difference": -0.085, "mean_absolute_difference_as_percent_of_the_mean_size": 4.5, "mean_absolute_difference_in_changes_between_members_as_percent_of_their_mean_size": 7.0}, "HSE06 against r²SCAN": {"on_each_member's_sign": {"agree": 7, "disagree": 0}, "on_each_pair's_order": {"agree": 21, "disagree": 0}, "mean_difference": -0.00714, "mean_absolute_difference_as_percent_of_the_mean_size": 0.7, "mean_absolute_difference_in_changes_between_members_as_percent_of_their_mean_size": 2.6}}}, {"quantity": "shift from the substrate's own line, of a surface atom that the species has changed, in eV", "methods_and_checks": ["Plane-wave PAW DFT in VASP 6.6.1, as the difference of total energies with and without a core hole, corrected on a surface for the hole's periodic images. Each functional takes the same structure, which r²SCAN+rVV10 in our DFT code relaxed, mostly from a learned potential's proposal. Each element's binding energies are tied to one measured line, so the functionals' agreement on their size shows little, and it's their changes between members that test them. The runs have a frozen core, and on our test molecules r²SCAN's 2p shifts of Al, Si, P and S were on average 6 to 7% larger than all-electron PySCF's, by up to 0.6 eV, and some metals' were off by as large a share or more. A small shift whose initial- and final-state parts nearly cancel can be off by a larger one. A member with unlike atoms of an element gives the sort that its note names. Unless the quantity names an element, that atom can be of another element from one member to the next, as the one that binds comes first. Outside metals each face has its own zero, its vacuum level, so a change of binding energy between faces includes that of their potentials, and spectra wouldn't show it as it stands. Members can differ in their site and coverage, and their own records have the known errors."], "members": [{"member": "bare Cu(111)", "note": "2p3/2 of surface Cu bonded to 9 Cu, and to Cl and Al of the species; its sort is unchecked against measurements", "r²SCAN": -0.11, "RPBE": -0.12, "PBEsol": -0.11}, {"member": "bare Co(0001)", "note": "2p3/2 of surface Co bonded to 9 Co, and to C and Al of the species; its own record has a doubt; its sort is unchecked against measurements", "r²SCAN": -0.02, "RPBE": -0.01, "PBEsol": -0.03}, {"member": "bare Ru(0001)", "note": "3d5/2 of surface Ru bonded to 9 Ru, and to Al and C of the species; its sort is unchecked against measurements", "r²SCAN": -0.3, "RPBE": -0.29, "PBEsol": -0.27}, {"member": "Ru(0001), with a quarter layer of O in hcp hollows (2×2)", "note": "3d5/2 of surface Ru bonded to 9 Ru, and to Cl of the species; its sort is unchecked against measurements", "r²SCAN": -0.32, "RPBE": -0.29, "PBEsol": -0.26}, {"member": "bare Mo(110)", "note": "3d5/2 of surface Mo bonded to 10 Mo, and to Cl and Al of the species; its sort is unchecked against measurements", "r²SCAN": -0.2, "RPBE": -0.2, "PBEsol": -0.2}, {"member": "Mo(110), with half a layer of O in threefold hollows (2×1)", "note": "3d5/2 of surface Mo bonded to O and 10 Mo, and to Cl of the species; its sort is unchecked against measurements", "r²SCAN": 0.29, "RPBE": 0.24, "PBEsol": 0.24}, {"member": "bare TiN(100)", "note": "2p3/2 of surface Ti bonded to 5 N, and to Cl of the species; its sort is unchecked against measurements", "r²SCAN": 0.09, "RPBE": 0.06, "PBEsol": 0.07}, {"member": "β-Si₃N₄(0001) with 6.0 NH₂ and 6.0 NH per nm²", "note": "1s of surface N bonded to 2 H and Si, and to Al of the species; its sort is unchecked against measurements", "r²SCAN": 2.43, "HSE06": 2.46, "PBEsol": 2.24}, {"member": "hydroxylated α-Al₂O₃(0001), with 15.3 bridging OH per nm²", "note": "1s of surface O bonded to H and 2 Al, and to Al of the species; its sort is unchecked against measurements", "r²SCAN": 2.23, "HSE06": 2.23, "PBEsol": 2.06}, {"member": "hydroxylated monoclinic HfO₂(-111), with 2.3 terminal OH and 2.3 bridging OH per nm²", "note": "4f7/2 of surface Hf bonded to 6 O, and to Cl of the species; its sort is unchecked against measurements", "r²SCAN": 0.12, "HSE06": 0.14, "PBEsol": 0.1}, {"member": "amorphous SiO₂ with 4.1 OH per nm²", "note": "1s of surface O bonded to H and Si, and to Al of the species; its sort is unchecked against measurements", "r²SCAN": 0.77, "HSE06": 0.79, "PBEsol": 0.74}, {"member": "α-cristobalite SiO₂(101) with 4.9 single silanols per nm²", "note": "1s of surface O bonded to H and Si, and to Al of the species; its sort is unchecked against measurements", "r²SCAN": 1.65, "HSE06": 1.65, "PBEsol": 1.56}, {"member": "amorphous SiO₂ with 4.1 Si–CH₃ per nm²", "note": "1s of surface O bonded to 2 Si, and to Al of the species; its sort is unchecked against measurements", "r²SCAN": 0.69, "HSE06": 0.71, "PBEsol": 0.67}, {"member": "α-cristobalite SiO₂(101) with 2.4 OSiMe₃ and 2.4 OH per nm²", "note": "1s of surface O bonded to H and Si, and to Al of the species; its sort is unchecked against measurements", "r²SCAN": 1.92, "HSE06": 1.92, "PBEsol": 1.81}], "agreement": {"margin": 0.1, "all methods": {"on_each_member's_sign": {"agree": 11, "disagree": 0, "too_close_to_tell": 3}, "on_each_pair's_order": {"agree": 83, "disagree": 0, "too_close_to_tell": 8}}, "PBEsol against r²SCAN": {"on_each_member's_sign": {"agree": 11, "disagree": 0, "too_close_to_tell": 3}, "on_each_pair's_order": {"agree": 83, "disagree": 0, "too_close_to_tell": 8}, "mean_difference": -0.0443, "mean_absolute_difference_as_percent_of_the_mean_size": 7.2, "mean_absolute_difference_in_changes_between_members_as_percent_of_their_mean_size": 7.2}, "RPBE against r²SCAN": {"on_each_member's_sign": {"agree": 5, "disagree": 0, "too_close_to_tell": 2}, "on_each_pair's_order": {"agree": 15, "disagree": 0, "too_close_to_tell": 6}, "mean_difference": -0.00571, "mean_absolute_difference_as_percent_of_the_mean_size": 10.5, "mean_absolute_difference_in_changes_between_members_as_percent_of_their_mean_size": 12.2}, "HSE06 against r²SCAN": {"on_each_member's_sign": {"agree": 7, "disagree": 0}, "on_each_pair's_order": {"agree": 20, "disagree": 0, "too_close_to_tell": 1}, "mean_difference": 0.0129, "mean_absolute_difference_as_percent_of_the_mean_size": 0.9, "mean_absolute_difference_in_changes_between_members_as_percent_of_their_mean_size": 1.3}}}, {"quantity": "Al 2p3/2 binding energy from the clean face's vacuum level, in eV", "methods_and_checks": ["Plane-wave PAW DFT in VASP 6.6.1, as the difference of total energies with and without a core hole, corrected on a surface for the hole's periodic images. Each functional takes the same structure, which r²SCAN+rVV10 in our DFT code relaxed, mostly from a learned potential's proposal. Each element's binding energies are tied to one measured line, so the functionals' agreement on their size shows little, and it's their changes between members that test them. The runs have a frozen core, and on our test molecules r²SCAN's 2p shifts of Al, Si, P and S were on average 6 to 7% larger than all-electron PySCF's, by up to 0.6 eV, and some metals' were off by as large a share or more. A small shift whose initial- and final-state parts nearly cancel can be off by a larger one. A member with unlike atoms of an element gives the sort that its note names. Unless the quantity names an element, that atom can be of another element from one member to the next, as the one that binds comes first. Outside metals each face has its own zero, its vacuum level, so a change of binding energy between faces includes that of their potentials, and spectra wouldn't show it as it stands. Members can differ in their site and coverage, and their own records have the known errors."], "members": [{"member": "β-Si₃N₄(0001) with 6.0 NH₂ and 6.0 NH per nm²", "note": "2p3/2 of Al in AlMe2Cl, bonded to 2 C and Cl, and to N of the surface; its sort is unchecked against measurements", "r²SCAN": 77.04, "HSE06": 76.97, "PBEsol": 76.91}, {"member": "hydroxylated α-Al₂O₃(0001), with 15.3 bridging OH per nm²", "note": "2p3/2 of Al in AlMe2Cl, bonded to 2 C and Cl, and to O of the surface; its sort is unchecked against measurements", "r²SCAN": 77.55, "HSE06": 77.47, "PBEsol": 77.43}, {"member": "hydroxylated monoclinic HfO₂(-111), with 2.3 terminal OH and 2.3 bridging OH per nm²", "note": "2p3/2 of Al in AlMe2Cl, bonded to 2 C and Cl, and to O of the surface; its sort is unchecked against measurements", "r²SCAN": 78.14, "HSE06": 78.1, "PBEsol": 77.99}, {"member": "amorphous SiO₂ with 4.1 OH per nm²", "note": "2p3/2 of Al in AlMe2Cl, bonded to 2 C and Cl, and to O of the surface; its sort is unchecked against measurements", "r²SCAN": 78.85, "HSE06": 78.81, "PBEsol": 78.72}, {"member": "α-cristobalite SiO₂(101) with 4.9 single silanols per nm²", "note": "2p3/2 of Al in AlMe2Cl, bonded to 2 C and Cl, and to O of the surface; its sort is unchecked against measurements", "r²SCAN": 79.24, "HSE06": 79.2, "PBEsol": 79.12}, {"member": "amorphous SiO₂ with 4.1 Si–CH₃ per nm²", "note": "2p3/2 of Al in AlMe2Cl, bonded to 2 C and Cl, and to O of the surface; its sort is unchecked against measurements", "r²SCAN": 78.24, "HSE06": 78.19, "PBEsol": 78.1}, {"member": "α-cristobalite SiO₂(101) with 2.4 OSiMe₃ and 2.4 OH per nm²", "note": "2p3/2 of Al in AlMe2Cl, bonded to 2 C and Cl, and to O of the surface; its sort is unchecked against measurements", "r²SCAN": 78.37, "HSE06": 78.3, "PBEsol": 78.21}], "agreement": {"margin": 0.1, "all methods": {"on_each_member's_sign": {"agree": 7, "disagree": 0}, "on_each_pair's_order": {"agree": 20, "disagree": 0, "too_close_to_tell": 1}}, "HSE06 against r²SCAN": {"on_each_member's_sign": {"agree": 7, "disagree": 0}, "on_each_pair's_order": {"agree": 20, "disagree": 0, "too_close_to_tell": 1}, "mean_difference": -0.0557, "mean_absolute_difference_as_percent_of_the_mean_size": 0.1, "mean_absolute_difference_in_changes_between_members_as_percent_of_their_mean_size": 2.2}, "PBEsol against r²SCAN": {"on_each_member's_sign": {"agree": 7, "disagree": 0}, "on_each_pair's_order": {"agree": 20, "disagree": 0, "too_close_to_tell": 1}, "mean_difference": -0.136, "mean_absolute_difference_as_percent_of_the_mean_size": 0.2, "mean_absolute_difference_in_changes_between_members_as_percent_of_their_mean_size": 2.0}}}, {"quantity": "Cl 2p3/2 binding energy from the clean face's vacuum level, in eV", "methods_and_checks": ["Plane-wave PAW DFT in VASP 6.6.1, as the difference of total energies with and without a core hole, corrected on a surface for the hole's periodic images. Each functional takes the same structure, which r²SCAN+rVV10 in our DFT code relaxed, mostly from a learned potential's proposal. Each element's binding energies are tied to one measured line, so the functionals' agreement on their size shows little, and it's their changes between members that test them. The runs have a frozen core, and on our test molecules r²SCAN's 2p shifts of Al, Si, P and S were on average 6 to 7% larger than all-electron PySCF's, by up to 0.6 eV, and some metals' were off by as large a share or more. A small shift whose initial- and final-state parts nearly cancel can be off by a larger one. A member with unlike atoms of an element gives the sort that its note names. Unless the quantity names an element, that atom can be of another element from one member to the next, as the one that binds comes first. Outside metals each face has its own zero, its vacuum level, so a change of binding energy between faces includes that of their potentials, and spectra wouldn't show it as it stands. Members can differ in their site and coverage, and their own records have the known errors."], "members": [{"member": "β-Si₃N₄(0001) with 6.0 NH₂ and 6.0 NH per nm²", "note": "2p3/2 of Cl in AlMe2Cl, bonded to Al; its sort is unchecked against measurements", "r²SCAN": 202.6, "HSE06": 202.55, "PBEsol": 202.62}, {"member": "hydroxylated α-Al₂O₃(0001), with 15.3 bridging OH per nm²", "note": "2p3/2 of Cl in AlMe2Cl, bonded to Al; its sort is unchecked against measurements", "r²SCAN": 202.75, "HSE06": 202.69, "PBEsol": 202.8}, {"member": "hydroxylated monoclinic HfO₂(-111), with 2.3 terminal OH and 2.3 bridging OH per nm²", "note": "2p3/2 of Cl in AlMe2Cl, bonded to Al, and to Hf of the surface; its sort is unchecked against measurements", "r²SCAN": 203.76, "HSE06": 203.74, "PBEsol": 203.73}, {"member": "amorphous SiO₂ with 4.1 OH per nm²", "note": "2p3/2 of Cl in AlMe2Cl, bonded to Al; its sort is unchecked against measurements", "r²SCAN": 204.29, "HSE06": 204.26, "PBEsol": 204.29}, {"member": "α-cristobalite SiO₂(101) with 4.9 single silanols per nm²", "note": "2p3/2 of Cl in AlMe2Cl, bonded to Al; its sort is unchecked against measurements", "r²SCAN": 204.63, "HSE06": 204.6, "PBEsol": 204.65}, {"member": "amorphous SiO₂ with 4.1 Si–CH₃ per nm²", "note": "2p3/2 of Cl in AlMe2Cl, bonded to Al; its sort is unchecked against measurements", "r²SCAN": 203.27, "HSE06": 203.23, "PBEsol": 203.27}, {"member": "α-cristobalite SiO₂(101) with 2.4 OSiMe₃ and 2.4 OH per nm²", "note": "2p3/2 of Cl in AlMe2Cl, bonded to Al; its sort is unchecked against measurements", "r²SCAN": 203.25, "HSE06": 203.19, "PBEsol": 203.23}], "agreement": {"margin": 0.1, "all methods": {"on_each_member's_sign": {"agree": 7, "disagree": 0}, "on_each_pair's_order": {"agree": 20, "disagree": 0, "too_close_to_tell": 1}}, "HSE06 against r²SCAN": {"on_each_member's_sign": {"agree": 7, "disagree": 0}, "on_each_pair's_order": {"agree": 20, "disagree": 0, "too_close_to_tell": 1}, "mean_difference": -0.0414, "mean_absolute_difference_as_percent_of_the_mean_size": 0.0, "mean_absolute_difference_in_changes_between_members_as_percent_of_their_mean_size": 2.1}, "PBEsol against r²SCAN": {"on_each_member's_sign": {"agree": 7, "disagree": 0}, "on_each_pair's_order": {"agree": 20, "disagree": 0, "too_close_to_tell": 1}, "mean_difference": 0.00571, "mean_absolute_difference_as_percent_of_the_mean_size": 0.0, "mean_absolute_difference_in_changes_between_members_as_percent_of_their_mean_size": 3.5}}}, {"quantity": "C 1s binding energy from the clean face's vacuum level, in eV", "methods_and_checks": ["Plane-wave PAW DFT in VASP 6.6.1, as the difference of total energies with and without a core hole, corrected on a surface for the hole's periodic images. Each functional takes the same structure, which r²SCAN+rVV10 in our DFT code relaxed, mostly from a learned potential's proposal. Each element's binding energies are tied to one measured line, so the functionals' agreement on their size shows little, and it's their changes between members that test them. The runs have a frozen core, and on our test molecules r²SCAN's 2p shifts of Al, Si, P and S were on average 6 to 7% larger than all-electron PySCF's, by up to 0.6 eV, and some metals' were off by as large a share or more. A small shift whose initial- and final-state parts nearly cancel can be off by a larger one. A member with unlike atoms of an element gives the sort that its note names. Unless the quantity names an element, that atom can be of another element from one member to the next, as the one that binds comes first. Outside metals each face has its own zero, its vacuum level, so a change of binding energy between faces includes that of their potentials, and spectra wouldn't show it as it stands. Members can differ in their site and coverage, and their own records have the known errors."], "members": [{"member": "β-Si₃N₄(0001) with 6.0 NH₂ and 6.0 NH per nm²", "note": "1s of C in AlMe2Cl, bonded to 3 H and Al; its sort is unchecked against measurements", "r²SCAN": 287.18, "HSE06": 287.21, "PBEsol": 287.26}, {"member": "hydroxylated α-Al₂O₃(0001), with 15.3 bridging OH per nm²", "note": "1s of C in AlMe2Cl, bonded to 3 H and Al; its sort is unchecked against measurements", "r²SCAN": 287.38, "HSE06": 287.38, "PBEsol": 287.48}, {"member": "hydroxylated monoclinic HfO₂(-111), with 2.3 terminal OH and 2.3 bridging OH per nm²", "note": "1s of C in AlMe2Cl, bonded to 3 H and Al; the mean of 1 at 288.11 and 1 at 288.33 in r²SCAN; its sort is unchecked against measurements", "r²SCAN": 288.22, "HSE06": 288.27, "PBEsol": 288.28}, {"member": "amorphous SiO₂ with 4.1 OH per nm²", "note": "1s of C in AlMe2Cl, bonded to 3 H and Al; its sort is unchecked against measurements", "r²SCAN": 288.5, "HSE06": 288.54, "PBEsol": 288.59}, {"member": "α-cristobalite SiO₂(101) with 4.9 single silanols per nm²", "note": "1s of C in AlMe2Cl, bonded to 3 H and Al; the mean of 1 at 288.76 and 1 at 289.00 in r²SCAN; its sort is unchecked against measurements", "r²SCAN": 288.88, "HSE06": 288.92, "PBEsol": 288.97}, {"member": "amorphous SiO₂ with 4.1 Si–CH₃ per nm²", "note": "1s of C in AlMe2Cl, bonded to 3 H and Al; its sort is unchecked against measurements", "r²SCAN": 287.83, "HSE06": 287.86, "PBEsol": 287.91}, {"member": "α-cristobalite SiO₂(101) with 2.4 OSiMe₃ and 2.4 OH per nm²", "note": "1s of C in AlMe2Cl, bonded to 3 H and Al; its sort is unchecked against measurements", "r²SCAN": 288.03, "HSE06": 288.06, "PBEsol": 288.09}], "agreement": {"margin": 0.1, "all methods": {"on_each_member's_sign": {"agree": 7, "disagree": 0}, "on_each_pair's_order": {"agree": 21, "disagree": 0}}, "HSE06 against r²SCAN": {"on_each_member's_sign": {"agree": 7, "disagree": 0}, "on_each_pair's_order": {"agree": 21, "disagree": 0}, "mean_difference": 0.0314, "mean_absolute_difference_as_percent_of_the_mean_size": 0.0, "mean_absolute_difference_in_changes_between_members_as_percent_of_their_mean_size": 2.3}, "PBEsol against r²SCAN": {"on_each_member's_sign": {"agree": 7, "disagree": 0}, "on_each_pair's_order": {"agree": 21, "disagree": 0}, "mean_difference": 0.08, "mean_absolute_difference_as_percent_of_the_mean_size": 0.0, "mean_absolute_difference_in_changes_between_members_as_percent_of_their_mean_size": 2.5}}}]}